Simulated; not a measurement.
{"formula": "AgSnTeSe", "space_group": "R-3m", "property": "Mössbauer parameters", "of": {"nucleus": "119Sn"}, "method": {"name": "r²SCAN+rVV10", "program": "dft", "known_error": "In our tests its isomer shifts missed 27 measured ones by 0.12 mm/s on average, and its splittings were typically a quarter off, and too large for tin(II)."}, "notes": ["The parameters are for atoms at rest. Velocities are for the γ ray of 23.87 keV. The splitting has the sign of eQVzz, for the excited level's tabulated quadrupole moment Q of −132 mb (Stone, IAEA, INDC(NDS)-0833, 2021).", "The isomer shift is against CaSnO₃ or SnO₂, from the density at the nucleus by a straight line that is fitted to the measured shifts of 27 sites. How well it ranks similar crystals hasn't been tested.", "Spin–orbit coupling is left out, which can move the gradients at and beside Sn and Te. In our tests it moved some heavy elements' by next to nothing, and Bi's in Bi₂Se₃ by over half."], "structure": {"cell": {"a": 4.184, "c": 42.382}, "sites": [["Ag", "6c", 0, 0, 0.1846], ["Sn", "6c", 0, 0, 0.4093], ["Te", "6c", 0, 0, 0.2964], ["Se", "6c", 0, 0, 0.1195]], "relaxed_in": "r²SCAN+rVV10", "starting_structure": "a calculated one from the Alexandria database"}, "values": {"sites": {"Sn": {"isomer_shift_mm_per_s": 2.79, "quadrupole_splitting_mm_per_s": -0.15, "Vzz_1e21_V_per_m2": 1.8, "asymmetry": 0, "Vzz_axis": "along c"}}}, "ground_state": {"method": "r²SCAN+rVV10", "program": "dft", "energy_above_hull_meV_per_atom": 72, "magnetic_order": "none"}, "notes_on_the_results": {"notes": ["By Löwdin's projections, Sn's valence shell holds 1.67 s and 2.05 p electrons, of which the p orbital along the axis of Vzz holds 0.68 electrons, and the two across it 0.68 each on average. These counts move charge from anions to cations, so they compare only between sites with like neighbours, and to about 0.03 electron. In our tests an imbalance of under 0.2 electron followed the gradient poorly. In a few test crystals an s electron was worth about +3.6 mm/s of shift, and a p electron −0.4."]}, "run_times": {"this_property": ["r²SCAN+rVV10 single point with electric field gradients, 2 runs (8 atoms): 13 s (1,024 k-points) and 24 s (2,000 k-points) on 16 vCPUs (Intel Xeon).", "r²SCAN+rVV10 single point (8 atoms, 432 k-points): 57 s on 4 vCPUs (Intel Xeon).", "Together these used 14 vCPU-minutes."]}}